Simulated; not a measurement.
{"material": "ZrO2 with Si on 6.25% of the cation sites, with the dopants filling adjacent cation planes in turn, normal to the polar phase's c axis, stress-free", "wanted": "its permittivity, stiffness and piezoelectric constants", "series": ["ZrO2 with 2 Si on cation sites, in a cell of 32 formula units, stress-free: the dopants' arrangement changes", "ZrO2 with 2 X on cation sites, in a cell of 32 formula units, with the dopants filling adjacent cation planes in turn, normal to the polar phase's c axis, stress-free: the element X changes", "ZrO2 with n Si on cation sites, in a cell of 32 formula units, with the dopants filling adjacent cation planes in turn, normal to the polar phase's c axis, stress-free: the number n changes"], "method": "Plane-wave PAW DFT in our DFT code, at 0 K, in a neutral periodic cell of 32 formula units, Zr30Si2O64, with a smooth cutoff centred at 570 eV (510 in HSE06). Structures were searched with the learned potential PET-MAD, and relaxed on the forces of r²SCAN+rVV10. The search for the tetragonal phase leans against forms in which Hf and Zr lose their eighth bond, so such a form can lie lower. The cell's edges are relaxed and its angles held, but for the monoclinic one. Values in r²SCAN, PBEsol, LDA and HSE06 are each relaxed again in that functional, on its own lattice. Gaps are between the last filled and the first empty level on four k-points that include Γ, after a search for lower electronic states. Optical permittivities and Born charges are by perturbation theory, on k-points that our DFT code refines. The ions' harmonic response, the stiffness and the Berry phases are by finite differences on the k-point (¼, ¼, ¼), and in HSE06 on those four points.", "definitions": "Permittivities are relative and at fixed strain, stiffnesses are at fixed field, and piezoelectric constants are the proper ones. All are those of one domain, with no part from moving walls, hopping defects or a change of phase. Axes 1, 2 and 3 are x, y and z, which lie along or near each cell's a, b and c. In the polar phase a is the long axis, and c points along the polarisation as counted from the fluorite structure. The tetragonal phase has a cell like the fluorite's, and its fourfold axis is that of its largest shift, which is usually a. d33f is along c, with the plane across it clamped. A mean is a third of the trace. The effective polar frequency is that at which one vibration with all the Born charges' strength would give the ions' part of the permittivity. The shifts are means along axis 3, for a field or a strain along it, and linearity is tested only there. Coordinations are Hoppe's effective ones.", "known_errors": ["Mean errors of r²SCAN+rVV10 against measurements at room temperature, with marks that were set beforehand: monoclinic and polar fluorites' static permittivity, 17% on 4 values (mark 25%); bulk yttria-stabilised zirconia's static permittivity, 21% on 4 values (mark 20%) and 44% on 1 change with doping, which misses; doped tetragonal and cubic films' static permittivity, 41% on 6 values (mark 25%), which misses; yttria-stabilised zirconia's optical permittivity, 9% on 1 value (mark 10%).", "For HfO2 and its alloys alone, the sizes were off by these amounts: static permittivity −31 to +145% (8 values).", "For ZrO2 and its alloys alone, the sizes were off by these amounts: static permittivity −11 to +27% (6 values); optical permittivity +9% (1 value).", "Laboratories differ by up to about half on these permittivities. Stiffnesses, piezoelectric constants, strained films and uncompensated vacancies weren't checked against measurements.", "Against denser k-meshes, in one or two doped cells, the semilocal permittivities, stiffnesses and e33 moved by 0.2% at most, and the shears' e by under 2%, but the one k-point splits tetragonal HfO2's two equal principal values by up to 6%.", "In 16 polar cells VASP, along our DFT code's patterns of shifts, differed on average by 2.9% in the ions' part of ε33, 3.7% in e33 and 0.6% in C33.", "In 3 doped hafnias, the standard deviation between two or three quasi-random arrangements was 0 to 2% in the monoclinic phase's mean static permittivity, 1 to 5% in the polar one's, 18 to 39% in the tetragonal one's and 7 to 43% in e33.", "In 5 doped zirconias, the standard deviation between two or three quasi-random arrangements was 0 to 1% in the monoclinic phase's mean static permittivity, 1 to 10% in the polar one's, 2 to 7% in the tetragonal one's and 3 to 32% in e33."], "doubts": ["Some of these results are doubtful; see the notes after them."], "phases": {"polar orthorhombic (Pca2₁)": {"mean_static_permittivity": {"r²SCAN+rVV10": 26.8, "r²SCAN": 27.5, "PBEsol": 28.0, "HSE06": 26.2}, "static_permittivity_11_22_33": {"r²SCAN+rVV10": [20.6, 28.2, 31.8], "r²SCAN": [20.9, 29.5, 32.0], "PBEsol": [21.8, 29.7, 32.5], "HSE06": [20.3, 28.1, 30.2]}, "mean_optical_permittivity": {"r²SCAN+rVV10": 4.93, "r²SCAN": 4.9, "PBEsol": 5.38, "HSE06": 4.56}, "e33_C_per_m2": {"r²SCAN+rVV10": -1.56, "r²SCAN": -1.48, "PBEsol": -1.22, "HSE06": -1.47}, "e31_C_per_m2": {"r²SCAN+rVV10": -1.51, "r²SCAN": -1.89, "PBEsol": -1.25, "HSE06": -2.14}, "e32_C_per_m2": {"r²SCAN+rVV10": -2.12, "r²SCAN": -2.06, "PBEsol": -1.91, "HSE06": -1.95}, "e15_C_per_m2": {"r²SCAN+rVV10": -0.21, "r²SCAN": -0.31, "PBEsol": -0.16, "HSE06": -0.39}, "e24_C_per_m2": {"r²SCAN+rVV10": 0.76, "r²SCAN": 0.73, "PBEsol": 0.77, "HSE06": 0.58}, "d33_pm_per_V": {"r²SCAN+rVV10": -2.5, "r²SCAN": -2.1, "PBEsol": -1.6, "HSE06": -2.2}, "d31_pm_per_V": {"r²SCAN+rVV10": -2.5, "r²SCAN": -5.2, "PBEsol": -1.7, "HSE06": -7.2}, "d32_pm_per_V": {"r²SCAN+rVV10": -4.4, "r²SCAN": -3.7, "PBEsol": -4.4, "HSE06": -2.7}, "d15_pm_per_V": {"r²SCAN+rVV10": -3.9, "r²SCAN": -7.0, "PBEsol": -3.1, "HSE06": -9.7}, "d24_pm_per_V": {"r²SCAN+rVV10": 10.4, "r²SCAN": 10.2, "PBEsol": 11.2, "HSE06": 7.7}, "d33f_pm_per_V": {"r²SCAN+rVV10": -4.59, "r²SCAN": -4.47, "PBEsol": -3.57, "HSE06": -4.37}, "C11_C22_C33_GPa": {"r²SCAN+rVV10": [292, 368, 356], "r²SCAN": [263, 364, 353], "PBEsol": [279, 357, 334], "HSE06": [247, 373, 357]}, "C23_C13_C12_GPa": {"r²SCAN+rVV10": [124, 89, 122], "r²SCAN": [122, 77, 109], "PBEsol": [120, 82, 119], "HSE06": [122, 65, 101]}, "C44_C55_C66_GPa": {"r²SCAN+rVV10": [74, 53, 98], "r²SCAN": [72, 45, 90], "PBEsol": [69, 49, 94], "HSE06": [75, 40, 91]}, "Hill_bulk_and_shear_moduli_GPa": {"r²SCAN+rVV10": [185, 86], "r²SCAN": [173, 81], "PBEsol": [176, 81], "HSE06": [167, 81]}, "gap_eV": {"r²SCAN+rVV10": 4.1, "r²SCAN": 4.14, "PBEsol": 3.59, "HSE06": 5.35}, "lattice_constants_A": {"r²SCAN+rVV10": [5.302, 5.039, 5.064], "r²SCAN": [5.326, 5.049, 5.079], "PBEsol": [5.285, 5.029, 5.052], "HSE06": [5.315, 5.033, 5.067]}, "no_value": {"LDA": "It relaxed to a structure nearer to the tetragonal phase. It ended 0.22 Å rms from the pure tetragonal phase, with 0 atoms over 0.7 Å from its sites, and 14% of the way to the monoclinic phase."}, "what_explains_them_in_r²SCAN+rVV10": {"volume_per_cation_site_A3": 33.82, "density_g_per_cm3": 5.856, "by_element": {"Si": {"coordination": 4.7, "bond_A": 1.736, "bader_charge_e": 3.3, "mean_born_charge_e": 4.08, "shift_against_O_pm_per_MV_per_cm": 0.83, "shift_against_O_pm_per_percent_of_strain": 0.45}, "Zr": {"coordination": 6.4, "bond_A": 2.132, "bader_charge_e": 2.69, "mean_born_charge_e": 5.35, "shift_against_O_pm_per_MV_per_cm": 1.2, "shift_against_O_pm_per_percent_of_strain": -1.19}, "O": {"coordination": 3.0, "bond_A": 2.083, "bader_charge_e": -1.36, "mean_born_charge_e": -2.64}}, "largest_shear_stress_that_the_held_shape_leaves_GPa": 1.2, "anions'_mean_polar_shift_A": 0.253, "effective_polar_frequency_per_cm": 292, "ions'_part_of_the_permittivity_33": {"linear": 26.9, "between fields of ±1 MV/cm": 27.1}, "with_the_ions_clamped": {"e33_C_per_m2": 0.58, "C33_GPa": 430}, "ions'_part_of_e33_C_per_m2": {"linear": -2.14, "between strains of ±0.5%": -2.14}}}, "tetragonal (P4₂/nmc)": {"mean_static_permittivity": {"r²SCAN+rVV10": 39.6, "r²SCAN": 44.1, "PBEsol": 39.9, "LDA": 33.1, "HSE06": 51.4}, "static_permittivity's_principal_values": {"r²SCAN+rVV10": [21.1, 44.0, 53.6], "r²SCAN": [20.4, 48.3, 63.7], "PBEsol": [23.7, 45.6, 50.5], "LDA": [28.8, 31.6, 38.9], "HSE06": [20.8, 41.5, 91.8]}, "mean_optical_permittivity": {"r²SCAN+rVV10": 5.0, "r²SCAN": 4.96, "PBEsol": 5.47, "LDA": 5.48, "HSE06": 4.62}, "Hill_bulk_and_shear_moduli_GPa": {"r²SCAN+rVV10": [158, 56]}, "gap_eV": {"r²SCAN+rVV10": 4.65, "r²SCAN": 4.6, "PBEsol": 4.08, "LDA": 4.06, "HSE06": 5.73}, "lattice_constants_A": {"r²SCAN+rVV10": [5.192, 5.068, 5.06], "r²SCAN": [5.23, 5.073, 5.077], "PBEsol": [5.159, 5.062, 5.047], "LDA": [5.063, 5.051, 5.008], "HSE06": [5.211, 5.055, 5.067]}, "share_of_Hf_and_Zr_with_eight_bonds_of_those_that_vacancies_allow": {"r²SCAN+rVV10": 0.93, "r²SCAN": 0.8, "PBEsol": 1.0, "LDA": 1.0, "HSE06": 0.67}, "what_explains_them_in_r²SCAN+rVV10": {"volume_per_cation_site_A3": 33.29, "density_g_per_cm3": 5.95, "by_element": {"Si": {"coordination": 4.0, "bond_A": 1.669, "bader_charge_e": 3.31, "mean_born_charge_e": 3.85, "shift_against_O_pm_per_MV_per_cm": 0.4}, "Zr": {"coordination": 6.6, "bond_A": 2.146, "bader_charge_e": 2.7, "mean_born_charge_e": 5.42, "shift_against_O_pm_per_MV_per_cm": 2.0}, "O": {"coordination": 3.0, "bond_A": 2.084, "bader_charge_e": -1.37, "mean_born_charge_e": -2.66}}, "largest_shear_stress_that_the_held_shape_leaves_GPa": 1.0, "anions'_mean_tetragonal_shift_along_a_b_c_A": [0.28, 0.1, 0.0], "effective_polar_frequency_per_cm": 234, "ions'_part_of_the_permittivity_33": {"linear": 48.0, "between fields of ±1 MV/cm": 47.5}}}, "monoclinic (P2₁/c)": {"mean_static_permittivity": {"r²SCAN+rVV10": 18.9, "r²SCAN": 19.2, "PBEsol": 19.6, "LDA": 18.5, "HSE06": 18.6}, "static_permittivity's_principal_values": {"r²SCAN+rVV10": [16.1, 19.0, 21.7], "r²SCAN": [16.3, 19.3, 22.0], "PBEsol": [16.6, 19.7, 22.5], "LDA": [15.8, 18.7, 21.1], "HSE06": [16.0, 18.6, 21.2]}, "mean_optical_permittivity": {"r²SCAN+rVV10": 4.73, "r²SCAN": 4.71, "PBEsol": 5.14, "LDA": 5.14, "HSE06": 4.4}, "Hill_bulk_and_shear_moduli_GPa": {"r²SCAN+rVV10": [183, 82]}, "gap_eV": {"r²SCAN+rVV10": 4.3, "r²SCAN": 4.29, "PBEsol": 3.68, "LDA": 3.65, "HSE06": 5.45}, "lattice_constants_A": {"r²SCAN+rVV10": [5.378, 5.126, 5.14], "r²SCAN": [5.391, 5.14, 5.158], "PBEsol": [5.347, 5.109, 5.165], "LDA": [5.3, 5.068, 5.13], "HSE06": [5.371, 5.131, 5.148]}, "what_explains_them_in_r²SCAN+rVV10": {"angles_deg": [90.0, 90.0, 98.5], "volume_per_cation_site_A3": 35.04, "density_g_per_cm3": 5.653, "by_element": {"Si": {"coordination": 4.0, "bond_A": 1.665, "bader_charge_e": 3.3, "mean_born_charge_e": 3.86, "shift_against_O_pm_per_MV_per_cm": 0.31}, "Zr": {"coordination": 6.4, "bond_A": 2.13, "bader_charge_e": 2.68, "mean_born_charge_e": 5.26, "shift_against_O_pm_per_MV_per_cm": 0.57}, "O": {"coordination": 3.1, "bond_A": 2.078, "bader_charge_e": -1.36, "mean_born_charge_e": -2.58}}, "largest_shear_stress_that_the_held_shape_leaves_GPa": 0.9, "effective_polar_frequency_per_cm": 353, "ions'_part_of_the_permittivity_33": {"linear": 14.4, "between fields of ±1 MV/cm": 14.4}}}}, "changes": {"from": "ZrO2 with Si on 6.25% of the cation sites, stress-free", "the polar phase's mean static permittivity": {"r²SCAN+rVV10": 0.0, "PBEsol": 0.1, "methods_agree_on_the_sign": "too close to tell", "note": "In at least one method the other case's polar cell is far from its pure phase."}, "the polar phase's e33, in C/m²": {"r²SCAN+rVV10": 0.07, "PBEsol": 0.36, "methods_agree_on_the_sign": "yes", "note": "In at least one method the other case's polar cell is far from its pure phase."}, "the polar phase's d33 with its plane clamped, in pm/V": {"r²SCAN+rVV10": -0.03, "PBEsol": 0.96, "methods_agree_on_the_sign": "too close to tell", "note": "In at least one method the other case's polar cell is far from its pure phase."}, "the tetragonal phase's mean static permittivity": {"r²SCAN+rVV10": -1.9, "r²SCAN": -4.1, "PBEsol": -5.2, "LDA": -1.0, "HSE06": 1.8, "methods_agree_on_the_sign": "no", "note": "In at least one method the other case's tetragonal cell is far from its pure phase."}, "the monoclinic phase's mean static permittivity": {"r²SCAN+rVV10": 0.2, "r²SCAN": 0.1, "PBEsol": 0.1, "LDA": 0.0, "HSE06": 0.2, "methods_agree_on_the_sign": "too close to tell"}}, "r²SCAN+rVV10_structure_of_the_polar_phase": {"cell_A": [[10.603, 0.0, 0.0], [0.0, 10.078, 0.0], [0.0, 0.0, 10.129]], "fractional_positions": {"Si": "0.9598 0.9949 0.9859; 0.2917 0.2752 0.0324", "Zr": "0.9811 0.9913 0.5022; 0.0088 0.7672 0.7594; 0.0185 0.7594 0.2487; 0.9820 0.4914 0.9932; 0.9879 0.4915 0.4924; 0.0141 0.2545 0.7509; 0.0230 0.2305 0.2260; 0.7577 0.9935 0.7495; 0.7699 0.9905 0.2446; 0.7373 0.7541 0.9962; 0.7321 0.7580 0.4999; 0.7622 0.4937 0.7455; 0.7677 0.4927 0.2537; 0.7365 0.2569 0.9985; 0.7391 0.2620 0.5006; 0.4890 0.9964 0.9953; 0.4815 0.9899 0.5016; 0.5058 0.7564 0.7503; 0.5149 0.7592 0.2520; 0.4908 0.4966 0.0012; 0.4790 0.4923 0.5021; 0.5129 0.2564 0.7461; 0.5233 0.2543 0.2583; 0.2595 0.0027 0.7542; 0.2663 0.9880 0.2500; 0.2361 0.7535 0.9998; 0.2281 0.7589 0.5099; 0.2538 0.4885 0.7530; 0.2596 0.4937 0.2511; 0.2297 0.2558 0.4964", "O": "0.8567 0.8720 0.8799; 0.8789 0.8570 0.6267; 0.8624 0.8542 0.3697; 0.9114 0.8725 0.1116; 0.9160 0.6081 0.8356; 0.8156 0.5923 0.5718; 0.9295 0.5957 0.3246; 0.8207 0.5967 0.0802; 0.8558 0.3605 0.8710; 0.8862 0.3608 0.6233; 0.8607 0.3596 0.3746; 0.8964 0.3528 0.1196; 0.9318 0.0919 0.8413; 0.8171 0.0953 0.5806; 0.9282 0.0925 0.3286; 0.8159 0.0826 0.0591; 0.6078 0.8903 0.8736; 0.6298 0.8927 0.6254; 0.6131 0.8943 0.3741; 0.6469 0.8856 0.1237; 0.6719 0.6551 0.8250; 0.5644 0.6579 0.5743; 0.6776 0.6559 0.3255; 0.5685 0.6588 0.0743; 0.6064 0.3896 0.8743; 0.6334 0.3929 0.6250; 0.6130 0.3932 0.3779; 0.6431 0.3924 0.1250; 0.6785 0.1582 0.8228; 0.5663 0.1594 0.5691; 0.6875 0.1571 0.3209; 0.5710 0.1565 0.0766; 0.3563 0.8607 0.8776; 0.3801 0.8574 0.6267; 0.3619 0.8536 0.3759; 0.3987 0.8727 0.1245; 0.4231 0.5876 0.8272; 0.3162 0.5941 0.5798; 0.4278 0.5905 0.3230; 0.3227 0.5913 0.0777; 0.3468 0.3466 0.8958; 0.3812 0.3590 0.6338; 0.3611 0.3573 0.3771; 0.3986 0.3555 0.1287; 0.4337 0.0900 0.8174; 0.3154 0.0912 0.5703; 0.4333 0.0908 0.3223; 0.3149 0.1183 0.0624; 0.0869 0.8992 0.9053; 0.1285 0.8976 0.6378; 0.1128 0.8930 0.3825; 0.1625 0.8587 0.1459; 0.1744 0.6651 0.8239; 0.0627 0.6595 0.5817; 0.1774 0.6495 0.3401; 0.0797 0.6299 0.0905; 0.0974 0.4108 0.8548; 0.1359 0.3956 0.6114; 0.1099 0.3883 0.3546; 0.1673 0.3454 0.1011; 0.1788 0.1676 0.8020; 0.0613 0.1597 0.5663; 0.1829 0.1512 0.3223; 0.0484 0.0977 0.0787"}}, "notes_on_the_results": {"doubts": ["In HSE06 the tetragonal cell has distorted with the cell's own period, and only 67% of the Hf and Zr that could have eight bonds keep them. That can halve its permittivity. The other methods are in a less distorted form.", "In r²SCAN+rVV10 and r²SCAN the monoclinic cell lies 26 to 28% of the way from the pure phase to the tetragonal phase, so its permittivity can be far from an undistorted one's."]}, "run_times": ["one phase's search with PET-MAD, and its r²SCAN+rVV10 relaxations in our DFT code, 6 runs (96 atoms): 256 to 580 s each on 8 vCPUs (AMD EPYC, Intel Xeon).", "r²SCAN+rVV10 relaxations and responses to fields and strains, for 3 phases, in our DFT code (96 atoms): 3,389 s on 16 vCPUs (AMD EPYC).", "the phases relaxed again in r²SCAN, in our DFT code, with steps from PET-MAD (96 atoms): 151 s on 8 vCPUs (AMD EPYC).", "r²SCAN relaxations and responses to fields and strains, for 3 phases, in our DFT code (96 atoms): 3,165 s on 16 vCPUs (Intel Xeon).", "the phases relaxed again in PBEsol, in our DFT code, with steps from PET-MAD (96 atoms): 136 s on 8 vCPUs (AMD EPYC).", "PBEsol relaxations and responses to fields and strains, for 3 phases, in our DFT code (96 atoms): 2,268 s on 16 vCPUs (AMD EPYC).", "the phases relaxed again in LDA, in our DFT code, with steps from PET-MAD (96 atoms): 308 s on 8 vCPUs (AMD EPYC).", "LDA relaxations and responses to fields and strains, for 2 phases, in our DFT code (96 atoms): 1,001 s on 16 vCPUs (AMD EPYC).", "HSE06 relaxations and responses to fields and strains, for 3 phases, in our DFT code (96 atoms): 24,578 s on 16 vCPUs (Intel Xeon)."]}